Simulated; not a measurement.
{"formula": "Ca4TiN4", "space_group": "P-1", "property": "point defect", "of": {"defect": "Ca vacancy", "site": ["Ca", "2i", 0.2611, 0.7703, 0.5189]}, "method": {"name": "r²SCAN supercell at one k-point, searched from several starting structures in PBEsol, corrected for its size, and set against HSE06's band edges", "program": "VASP 6.6.1, with our DFT code for the band edges and the permittivity, and pydefect 0.10.1 for the correction", "known_error": "This sort of defect wasn't checked systematically, but donors' levels deeper than 0.1 eV were 0.4 eV from measured ones on average, and anion vacancies' 0.6 eV, and localised holes were up to 0.8 eV too deep; formation energies were 0.5 eV off for Schottky and Frenkel pairs, nearly all in halides, and a like calculation of neutral oxygen vacancies was 0.8 eV off."}, "notes": ["At a charge of 0 or above, the vacancy's holes can bond the anions around it in many ways. So further starting structures brought those anions together, or moved one towards the empty site. The most promising new structures, if any, were also relaxed in r²SCAN, and count where it finds them clearly lower. A still lower one isn't ruled out.", "N₂ is taken as no richer than at 1000 K and 1 bar, and all else is at 0 K.", "The remaining notes are on the crystal's structure and ground state.", "The gap in r²SCAN is typically 20 to 30% too narrow, by our tests."], "caution": "Some of these results are doubtful; see the notes after them.", "values": {"host_band_gap_eV": 2.48, "stable_charges": null, "transition_levels": [{"charges": "0/-1", "above_valence_band_eV": null, "below_conduction_band_eV": null}, {"charges": "-1/-2", "above_valence_band_eV": 0.71, "below_conduction_band_eV": 1.77, "kind": "hole localised at the defect"}], "formation_energy_with_fermi_level_at_valence_band_top_eV": {"+1": 3.71, "0": null, "-1": 4.69, "-2": 5.41}, "formation_energy_with_fermi_level_in_mid_gap_eV": 2.92, "growth_for_these_energies": {"favours_the_defect": "most", "chemical_potentials_from_elements_at_0_K_eV": {"Ca": -1.19}, "in_equilibrium_with": ["N₂ gas at 1000 K and 1 bar", "solid CaTiN₂"]}, "opposite_growth": {"chemical_potentials_from_elements_at_0_K_eV": {"Ca": 0.0}, "in_equilibrium_with": ["elemental Ca"], "adds_to_formation_energy_eV": 1.19}, "unpaired_electrons": {"-1": 1, "-2": 0}}, "structure": {"cell": {"a": 5.972, "b": 6.009, "c": 8.957, "alpha": 71.69, "beta": 79.55, "gamma": 67.97}, "sites": [["Ca", "2i", 0.2287, 0.4204, 0.3231], ["Ca", "2i", 0.2358, 0.9543, 0.1063], ["Ca", "2i", 0.2611, 0.7703, 0.5189], ["Ca", "2i", 0.2706, 0.5191, 0.9274], ["Ti", "2i", 0.284, 0.1523, 0.7435], ["N", "2i", 0.0294, 0.2916, 0.8898], ["N", "2i", 0.1186, 0.1674, 0.5718], ["N", "2i", 0.482, 0.3649, 0.696], ["N", "2i", 0.487, 0.824, 0.8639]], "relaxed_in": "r²SCAN", "starting_structure": "a measured one from the Crystallography Open Database"}, "ground_state": {"method": "r²SCAN", "program": "our DFT code", "energy_above_hull_meV_per_atom": 0, "magnetic_order": "none"}, "notes_on_the_results": {"notes": ["Charges from +4 to −2 were calculated, in a supercell of 54 atoms whose images lie 9.8 Å apart. There, at one mean-value k-point, away from Γ, VASP relaxed 42 defect structures with PBEsol, and then, with r²SCAN, the best at each charge that the defect held. A relaxation stops, often at its first step in the second functional, once it is predicted to gain under 4 meV more in the first or 8 meV in the second, and that gain is counted. One that runs out of steps may have up to 50 meV left. The size correction (after Kumagai and Oba) uses a static permittivity of 14.0 to 18.1 by axis. Of three sites it is on the one that is lowest at a charge of −2, by 0.48 and 0.51 eV in PBEsol. Its other charges were started only there, and on another site its levels may differ. Of the four sites that Ca has, only three were calculated.", "Aligned by the mean electrostatic potential, HSE06's valence-band top lies 0.46 eV below r²SCAN's, and its conduction-band bottom 0.10 eV above r²SCAN's, whose gap is 1.93 eV with the supercell's settings. Unless it is said below, a deep level stays put while those edges move, so its depth changes by that edge's shift.", "The level (0/−1) isn't given: a further hole may well be held like the one before it, but this method can't show how deeply. At the level (−1/−2) the hole is localised on a pair of N that were 3.38 Å apart. Its energy is taken from the orbital that it empties, in the distorted cell with that orbital filled, since r²SCAN would spread it out, and moves with the valence-band top from r²SCAN to HSE06. In our tests holes that spread this far over their neighbours came out 0.2 to 0.3 eV too deep in a cell of the usual size.", "At a charge of −2, its 4 nearest N (at first 2.38 to 2.47 Å away) move by 0.1 to 0.3 Å outwards. At a charge of +1, with one unpaired electron and 69% of the atoms' spin on two N, one N atom nearby moves 1.3 Å towards the site, and then has 1 N at 1.36 Å, while one other N atom moves 1.0 Å towards the site. At a charge of −1 the defect has the localised hole. It is shared by two N, which close from 3.38 to 3.24 Å and hold 36% and 18% of its orbital.", "The following capture's numbers are only for information, and aren't settled, since the carrier is loosely trapped, and in GaN such a one's emission came out 0.8 eV too low. At a charge of −1 the defect can capture an electron from the conduction-band bottom, which frees 1.77 eV. The atoms then move, by 1.5 amu^½ Å in mass-weighted distance, and give 0.39 eV to phonons, so the emission peaks at 1.38 eV. Of that relaxation, 0.22 eV is the correction for the cell's size, mostly for the ions' polarisation beyond it. The motion and its forces are only those within the cell. By the forces that set off that motion, the phonons' mean energy is 55 meV, and so the Huang–Rhys factor is 7.0. That makes the band 0.35 eV wide at half its height in the cold, and 0.39 eV at 300 K. The two states' parabolas cross 1.2 eV up, which is the classical barrier to capture without light. Any error in HSE06's gap passes into these energies.", "These further numbers aren't settled. States at a charge of +3 and +2 aren't counted, since this method can't put a further, loosely held hole on the same footing as the trapped first one. If they are counted, then by r²SCAN's own states, at +4, +3, +2, +1, 0 and −2, without the trapped one, (+3/+2) lies 0.06 eV above the valence-band top, and (+2/−2) lies 0.60 eV above the valence-band top.", "With the Fermi level at the valence-band top, Ti on Ca's site and a distant vacancy of Ti together cost 4.2 eV less, so there this vacancy may turn into such a pair. Whether a charge more positive than 0 is stable isn't known, since that turns on an energy that this method can't give.", "These numbers aren't settled, and are only for information. The charges that came out stable are +1, −1 and −2. With the Fermi level at the valence-band top, the formation energy came out at 4.60 eV or less at a charge of 0. A bound isn't a run's energy, but that of the next charge with a weakly bound carrier added. Counted from the valence-band top, the runs put the level (+1/−1) at 0.49 eV.", "Only the nearest neighbours are listed, so longer bonds may be left out. HSE06 often makes so wide a gap too narrow, by a few tenths of an eV or, in the widest, by over 2 eV, so levels may lie further from one edge or both than is given, and one just inside the true gap may be missed. The edges' error also passes into the formation energies of charged states, and of those with a shallow or localised carrier."]}, "run_times": {"this_property": ["Our DFT code, r²SCAN single point (18 atoms, 32 k-points): 10 s on 4 vCPUs (AMD EPYC).", "Our DFT code, HSE06 single point (18 atoms, 32 k-points): 2.0 min on 16 vCPUs (AMD EPYC).", "Our DFT code, r²SCAN single point with band energies (18 atoms, 75 k-points, bands at 4 k-points): 7 s on 16 vCPUs (AMD EPYC).", "Our DFT code, r²SCAN DFPT Γ-point phonons, permittivity and Born charges with their ground state (18 atoms, 60 k-points, further k-points of its own for the field's response): 84 s on 16 vCPUs (AMD EPYC).", "pydefect, finite-size charge corrections, 51 runs: 2 to 4 s each on 4 vCPUs, summing to 1.9 min.", "Its runs, timed or not, include those on the perfect crystal, and any on an element, but not those behind its hull of competing phases."]}}